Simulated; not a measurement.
{"formula": "CaO", "space_group": "Fm-3m", "property": "the elastic constants, and the bulk, shear and Young's moduli", "method": {"name": "small strains, starting from the crystal as relaxed in rVV10", "program": "VASP 6.6.1", "run_in": "rVV10", "as_run": ["VASP strained the relaxed crystal, in rVV10."], "in_general": "The cell is strained slightly along each independent direction, its atoms are relaxed, and the elastic constants are read from the stresses, in the ground state's own method and magnetic order. The moduli are Hill's means for a dense polycrystal at 0 K. They say how a perfect crystal gives at first, and nothing of when it yields or breaks. Our DFT code, VASP or ABINIT gives the forces and stresses, and our own scripts fit the constants to them. Outside our DFT code they also relax the atoms, and they correct VASP's stress for its cutoff."}, "notes": ["VASP strained the relaxed crystal, in rVV10."], "values": {"bulk_modulus_in_GPa": 112, "shear_modulus_in_GPa": 79, "Young's_modulus_in_GPa": 191}, "structure": {"cell": {"a": 4.822}, "sites": [["Ca", "4a", 0, 0, 0], ["O", "4b", 0.5, 0.5, 0.5]], "relaxed_in": "rVV10", "starting_structure": "a measured one from the Crystallography Open Database"}, "notes_on_the_results": {"notes": ["Elastic constants in GPa (atoms relaxed under strains of about 1%): C₁₁ = 221, C₁₂ = 57.5, C₄₄ = 76.4.", "A polycrystal, by Hill's mean: bulk modulus 112 GPa, shear modulus 78.6 GPa, Young's modulus 191 GPa, Poisson's ratio 0.22."]}, "run_times": {"this_calculation": ["The learned potential PET-OMat, finite-difference Hessian to precondition DFT's relaxation, 2 runs (2 atoms): 1 s each on 4 vCPUs (AMD EPYC).", "VASP, rVV10 relaxation in a fixed cell for the elastic constants, 2 runs (2 atoms, 9×9×9 k-mesh, 1 step): 17 to 18 s each on 16 vCPUs (AMD EPYC).", "Together these used 9.5 vCPU-minutes."]}}